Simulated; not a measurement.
{"fragment": "CH3NCCH2", "formula": "C3H5N", "face": "CsCl-type RuSi(110)", "about": "Part of a network of reactions for the thermal atomic layer deposition of RuSi on itself. The slab was cut from the crystal at rev-vdW-DF2's lattice (a = 2.931 Å), and is 6.3 Å thick, with its lowest 50% of atoms held and Ru and Si outermost. In rev-vdW-DF2 it had the lowest surface energy of 8 endings of 5 low-index faces that aren't polar, each in its smallest cell, at chemical potentials midway between those of the film's equilibria with its two neighbouring solids. In rev-vdW-DF2's tests of this slab with Cl, CO and an adatom, a finer k-mesh than the energies' moved an energy of adsorption by up to 0.03 eV (1.5%), a wider cell (where the site was the same) by 0.02 eV (1.1%), and more held layers by 0.04 eV (2.2%), where the percentages are of those energies' mean size. The film is taken to be this form of the crystal, though it may grow in another, or be amorphous.", "method": "Plane-wave PAW DFT. rev-vdW-DF2 made the structures and vibrations, from starts that learned potentials proposed, and r²SCAN+rVV10, optB88-vdW and RPBE are single points on those structures. optB88-vdW is close kin to rev-vdW-DF2, so their agreement shows little, and RPBE has no dispersion, so it binds large fragments too weakly. A star marks what is adsorbed. Each fragment is alone in its cell on a clean face, where a film that grows is crowded and rough. Energies are electronic, with no zero-point energy unless they say so. The slab is Ru32Si32, with its lowest 32 atoms held, in a cell of 0.97 nm² by 22.5 Å, with a dipole correction. Its k-mesh is 2×2 shifted for structures and 3×3 for energies, which are extrapolated from a Gaussian smearing of 0.2 eV. Each energy had a search for lower electronic states. rev-vdW-DF2's also tested for a magnet, and the other methods have spin only where it found one. Free molecules and solids were relaxed in rev-vdW-DF2 too, in cells and meshes of their own, and each method has one cutoff for them and the slab. Atoms count as bonded within 1.22 times the sum of their covalent radii plus 0.1 Å, and hollows of different stacking aren't told apart. Wavenumbers are with the slab held still, so by the reduced mass the stretch of a bond to one of its atoms is too low, by up to about half where that atom is much the lighter.", "search": "The learned potential PET-MAD relaxed 112 starts, which were made by docking it at random sites. It then tried 64 changes to the lowest. Another learned potential relaxed 144 more starts. DFT relaxed 5 of the proposed structures.", "known_errors": ["Against 9 binding energies of H, O and small molecules on Ru, Rh and Ir, derived from measurements, the mean absolute error was 0.33 eV (29% of the mean size) in rev-vdW-DF2, 0.49 (43%) in r²SCAN+rVV10, 0.33 (29%) in optB88-vdW and 0.29 (25%) in RPBE. In rev-vdW-DF2, all of them were too strong. RPBE's error is mostly that of NH₃ and two alkanes, which it binds too weakly or not at all. In rev-vdW-DF2, 7 differences between them of over 0.2 eV (0.61 on average) were 25% off, and 100% had the right sign. So rev-vdW-DF2 missed our pass mark (0.2 eV and 25%, with differences under 50% off and 85% right in sign). Trends between faces are barely tested. No measured case had a halogen, a precursor or a large ligand, or was on Mo or a compound.", "A random 75 early fragments were searched again, about three times as hard and from another seed. In rev-vdW-DF2 that found a state over 0.1 eV lower (3% of a mean formation energy) in 6 of them, by at most 0.8 eV. The larger ones among them had had about 50 to 65 starts on PET-MAD, where later ones have 112."], "adsorption_energy_eV": {"reaction": "CH3NCCH2(g) → CH3NCCH2*", "rev-vdW-DF2": -1.86, "r²SCAN+rVV10": -2.09, "optB88-vdW": -1.8, "RPBE": -0.51, "range": "1.58 eV, 101% of their mean size (0.29 eV without RPBE)", "signs": "agree"}, "formation_energy_eV": {"reaction": "3 CH4(g) + NH3(g) → CH3NCCH2* + 5 H2(g)", "rev-vdW-DF2": 3.24, "r²SCAN+rVV10": 3.61, "optB88-vdW": 3.22, "RPBE": 4.86, "range": "1.64 eV, 44% of their mean size (0.39 eV without RPBE)", "signs": "agree"}, "desorption": {"about": "Whole, by detailed balance with an ideal gas, assuming that every collision sticks with no barrier, on 15 sites a nm². It may react sooner. The adsorbate's atoms vibrate harmonically on a rigid slab, with imaginary modes and those under 50 cm⁻¹ raised to that, which understates the entropy of what is loosely bound.", "°C": [200, 300, 400], "rev-vdW-DF2_zero_point_change_on_adsorbing_eV": 0.09, "free_energy_of_adsorption_at_10_Pa_eV": {"rev-vdW-DF2": [-0.35, -0.05, 0.25], "r²SCAN+rVV10": [-0.57, -0.27, 0.03], "optB88-vdW": [-0.29, 0.01, 0.31]}, "log10_rate_constant_per_s": {"rev-vdW-DF2": [0.3, 3.6, 5.9], "r²SCAN+rVV10": [-2.1, 1.6, 4.2], "optB88-vdW": [0.9, 4.1, 6.3], "range": [3.0, 2.5, 2.1]}, "unbound_at_this_structure_or_too_weakly_bound_for_a_rate_in": ["RPBE"]}, "in_rev-vdW-DF2": {"bonded": "C to 1 Ru; C to 1 Ru and 1 Si; N to 1 Ru and 1 Si", "bonds_to_the_slab_Å": {"C1–Ru(s)": [2.28], "C4–Si(s)": [1.88], "C4–Ru(s)": [2.28], "N5–Si(s)": [1.83], "N5–Ru(s)": [2.26]}, "own_bonds_Å": {"C1–H2": 1.09, "C1–H3": 1.09, "C1–C4": 1.4, "C4–N5": 1.46, "N5–C6": 1.47, "C6–H7": 1.1, "C6–H8": 1.1, "C6–H9": 1.1}, "bader_charge_e": -1.44, "bader_charges_e": {"C1": -0.12, "H2": 0.04, "H3": 0.05, "C4": -0.46, "N5": -1.33, "C6": 0.32, "H7": 0.01, "H8": 0.03, "H9": 0.02}, "work_function_eV": {"clean": 5.14, "with_it": 4.44}, "d_band_centre_of_the_bonded_atoms_when_clean_eV": -1.33, "largest_move_of_a_slab_atom_Å": 0.28, "wavenumbers_cm-1": "124 173 195 218 296 344 349 408 540 631 704 821 869 1019 1095 1133 1140 1291 1388 1420 1434 1445 2920 2987 3006 3029 3112", "poses_and_their_eV_above_it_on_the_structures_mesh": [["C to 1 Ru; C to 1 Ru and 1 Si; N to 1 Ru and 1 Si", 0.0], ["C to 1 Ru; C to 2 Ru; N to 1 Ru and 1 Si", 0.15], ["C to 1 Ru; C to 1 Ru and 1 Si; N to 1 Ru", 0.15], ["C to 1 Ru; N to 1 Ru and 1 Si", 0.27]], "structure_Å": "C1 0.00 0.00 2.14; H2 0.36 0.80 2.80; H3 -0.97 -0.43 2.42; C4 0.91 -0.76 1.40; N5 2.34 -0.47 1.39; C6 2.99 -0.28 2.70; H7 2.56 0.57 3.25; H8 2.89 -1.20 3.30; H9 4.06 -0.09 2.52; Ru(s) -0.23 0.58 -0.05; Si(s) 0.59 -2.05 0.07; Si(s) 2.48 0.68 -0.03; Ru(s) 3.36 -1.82 -0.11"}, "run_times": ["a search for a fragment's poses with the learned potential PET-MAD (73 atoms): 297 s on 16 vCPUs (AMD EPYC).", "relaxations with a learned potential, and not DFT (73 atoms): 19 s on one shared H100.", "rev-vdW-DF2 relaxation of a slab, 6 runs (64 to 73 atoms): 22 to 436 s each on 16 vCPUs (AMD EPYC, Intel Xeon).", "rev-vdW-DF2 single point on a slab, with a search for lower electronic states, 3 runs (64 to 73 atoms): 13 to 149 s each on 16 vCPUs (AMD EPYC).", "r²SCAN+rVV10 single point on a slab, with a search for lower electronic states, 2 runs (64 to 73 atoms): 57 to 78 s each on 16 vCPUs (AMD EPYC).", "optB88-vdW single point on a slab, with a search for lower electronic states, 2 runs (64 to 73 atoms): 25 to 31 s each on 16 vCPUs (AMD EPYC, Intel Xeon).", "RPBE single point on a slab, with a search for lower electronic states, 2 runs (64 to 73 atoms): 15 to 83 s each on 16 vCPUs (AMD EPYC, Intel Xeon).", "rev-vdW-DF2 force constants of an adsorbate by finite differences in the DFT code, 2 runs (73 atoms): 227 to 258 s each on 16 vCPUs (AMD EPYC)."]}